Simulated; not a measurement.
{"formula": "NbHTeS", "space_group": "R3m", "property": "spin–orbit splittings at the band edges", "method": {"name": "r²SCAN with spin–orbit coupling", "program": "dft", "known_error": "In our tests on 11 semiconductors with no atom heavier than tellurium, r²SCAN's split-off energies were typically 5% under the measured ones (in Carrier and Wei, arXiv:cond-mat/0403409), while its gaps are usually too narrow, and its spin splittings have had only one test against measurement (Sakano et al., arXiv:1205.3005)."}, "notes": ["The bands, and so the gap, were made self-consistent with spin–orbit coupling, with no atom moved.", "Coordinates of k are in the reciprocal axes of the conventional cell.", "The remaining notes are on the crystal's structure and ground state.", "The gap in r²SCAN+rVV10 is typically 20 to 30% too narrow, by our tests.", "With spin–orbit coupling a gap in r²SCAN+rVV10 is usually too narrow, so it needn't be nearer the real one than the gap without."], "structure": {"cell": {"a": 3.462, "c": 20.462}, "sites": [["Nb", "3a", 0, 0, 0], ["H", "3a", 0, 0, 0.3407], ["Te", "3a", 0, 0, 0.7651], ["S", "3a", 0, 0, 0.591]], "relaxed_in": "r²SCAN+rVV10", "starting_structure": "a calculated one from the Alexandria database"}, "values": {"r²SCAN_gap_without_the_coupling_eV": 1.29, "r²SCAN_gap_with_the_coupling_eV": 1.17, "valence_top_at": "near k = (0, 0.08, 1.42)", "conduction_bottom_at": "near k = (0.19, 0.19, 0)", "valence_spin_splitting_meV": 190, "conduction_spin_splitting_meV": 28}, "ground_state": {"method": "r²SCAN+rVV10", "program": "dft", "energy_above_hull_meV_per_atom": 8, "magnetic_order": "none"}, "notes_on_the_results": {"notes": ["Without the coupling, neither edge is a threefold level that lies clear of the other bands, so no split-off energy is given.", "Spins at the valence edge: the band's two branches lie 190 meV apart. The edge lies 0.176 Å⁻¹ from the zone-boundary point k = (0, 0, 1.5), where time reversal makes them meet, and 252 meV higher than the band there. That is more than the splitting, so the edge has been moved by something else, and no linear coefficient describes it. Close to that point the band's branches part by 2αk, with α of 1.46 eV Å across [0 0 1] and next to nothing along it, which doesn't count as the edge's.", "Spins at the conduction edge: the band's two branches lie 28 meV apart. The edge is a valley away from the k-points at which time reversal makes them meet, so it has no linear coefficient."]}, "run_times": {"this_property": ["r²SCAN single point, 2 runs (4 atoms): 7 s (196 k-points) and 9 s (578 k-points) on 4 vCPUs (Intel Xeon).", "r²SCAN single point with band energies, 2 runs (4 atoms, 196 k-points): 18 s (bands at 51 k-points) and 19 s (bands at 96 k-points) on 4 vCPUs (Intel Xeon).", "r²SCAN+SOC single point with band energies (4 atoms, 196 k-points, with a search for the band edges over many further k-points): 55 s on 4 vCPUs (Intel Xeon).", "Together these used 7.2 vCPU-minutes."]}}